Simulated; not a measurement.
{"material": "amorphous Si₅₃Mg₄₇ oxide", "family": "silicate glasses and oxynitrides", "design": {"base": "Si", "second": "Mg", "second_percent": 47, "third": null, "third_percent": 0, "fourth": null, "fourth_percent": 0, "nitrogen": 0}, "nominal_atomic_percent": {"Mg": 18.58, "O": 60.47, "Si": 20.95}, "method": "The learned potential PET-MAD-S 1.6 cooled 6 melts of about 100 atoms (starting temperature 3400 to 4000 K) at 75 to 88 K/ps, with its pressure corrected to DFT's, to 45% of their starting temperature, and then to 300 K in a few ps. r²SCAN+rVV10 then relaxed each glass's atoms and volume at 0 K. Springs kept the hot anions from pairing. So fast a quench leaves more disorder than a real glass has, and the composition may really crystallise or unmix. VASP then calculated the cells in r²SCAN+rVV10 at one k-point, without spin. A cell counts as relaxed if no force is over 0.15 eV/Å. A learned potential proposes how the ions follow a strain or a field, and directions in which it slides are pinned. That can leave one cell's modulus a fifth too high. The moduli are Voigt's averages, an upper bound. Neighbours are counted within 1.32 times the cation's usual distance to its three nearest anions, and their means are over the cations. The mean bond length averages each kind of bond's median. The formation energy is from the elements' crystals and molecules, whose runs had their own cutoff and k-meshes, with no correction. The electrons' responses are plain r²SCAN's. The spectrum is of independent electrons on a finer mesh, with the empty bands raised by HSE06's shift. Tauc's line is fitted where α is 30,000 to 200,000 per cm, and no gap is given where it ends well below the cells' lowest transitions. The index is at 633 nm, from ε∞ in a finite field, with that spectrum's dispersion.", "check_against_measurements": {"summary": "Against measurements on dense films and bulk glasses of oxides and oxynitrides, this method's mean error, and its root-mean-square error in a change, were: density 1% low and 5% (45 cases); Young's modulus 18% low and 21% (29 cases); index 1% high and 3% (34 cases); dielectric constant κ 3% low and 37% (76 cases); Tauc gap 13% low and 23% (31 cases, and 1 with no value). Over amorphous materials of all sorts, they were 1% high and 2% for 50 bond lengths, and 1% high and 13% for 53 coordination numbers. No formation energy or thermal conductivity was compared.", "properties": {"density": {"bar": "met", "least_change_taken_as_resolved": "12%"}, "Young's modulus": {"bar": "missed, with an error in a change of 21% (23% among films), against a bar of 11% and 64% for predicting no change", "least_change_taken_as_resolved": "26%"}, "refractive index": {"bar": "missed, with an error in a change of 4.1% among films, against a bar of 3.5% and 19% for predicting no change", "least_change_taken_as_resolved": "7%"}, "dielectric constant κ": {"bar": "missed, with an error in a change of 37% (45% among films), against a bar of 15% and 90% for predicting no change", "least_change_taken_as_resolved": "57%"}, "Tauc gap": {"bar": "missed, with an error in a change of 23%, against a bar of 9% and 39% for predicting no change", "least_change_taken_as_resolved": "26%"}, "mean bond length": {"bar": "missed, with an error in a change of 2.7% among films, against a bar of 2% and 22% for predicting no change", "least_change_taken_as_resolved": "4%"}, "mean coordination number": {"bar": "missed, with an error in a change of 13% (15% among films), against a bar of 10% and 69% for predicting no change", "least_change_taken_as_resolved": "17%"}}}, "density_g_per_cm3": {"mean": 2.709, "standard_error": 0.04, "cells": 6}, "youngs_modulus_gpa": {"mean": 93.637, "standard_error": 3.844, "cells": 6}, "refractive_index": {"mean": 1.569, "standard_error": 0.01, "cells": 4}, "static_dielectric_constant": {"mean": 6.394, "standard_error": 0.305, "cells": 4}, "tauc_gap_ev": {"mean": 5.798, "standard_error": 0.058, "cells": 4}, "mean_coordination": {"mean": 4.391, "standard_error": 0.037, "cells": 6}, "mean_bond_length_angstrom": {"mean": 1.833, "standard_error": 0.006, "cells": 6}, "formation_energy_ev_per_atom": {"mean": -2.984, "standard_error": 0.003, "cells": 6}, "reuss_lower_bound_on_youngs_modulus_gpa": 81.509, "neighbours": {"Mg": {"O": {"number": 4.812, "median_distance_angstrom": 2.028}}, "O": {"Mg": {"number": 1.481, "median_distance_angstrom": 2.028}, "Si": {"number": 1.39, "median_distance_angstrom": 1.626}}, "Si": {"O": {"number": 4.016, "median_distance_angstrom": 1.626}}}, "spectrum": {"note": "Near and below the gap it includes the defect states that so fast a quench leaves.", "photon_energy_ev": [4.8, 5.3, 5.8, 6.3, 6.8, 7.3, 7.8, 8.3, 8.8], "epsilon_2": [0.0, 0.001, 0.007, 0.053, 0.141, 0.279, 0.432, 0.583, 0.814]}, "notes_on_the_results": {"remarks": ["HSE06's highest filled and lowest empty levels at Γ, which may be a defect's, lie 5.65, 5.19, 5.47, 5.35 eV apart in the cells. It puts the six levels on each side of the gap 1.15 eV further apart, on average, than r²SCAN does.", "Tauc's line is fitted to the cells' mean r²SCAN spectrum of independent electrons, raised by that much, where α is 30,000 to 200,000 cm⁻¹. α first reaches 10,000 cm⁻¹ at 6.35 eV and 100,000 cm⁻¹ at 7.85 eV.", "The cells' own indices are 1.580, 1.547, 1.561, 1.589, and those cells' mean density is 2.676 g/cm³."]}, "run_times": ["melt and quench on the learned potential PET-MAD-S 1.6 (with VASP's single points, to correct its pressure), 6 runs (99 to 101 atoms): 6,031 to 6,284 s each on 4 vCPUs (AMD EPYC).", "r²SCAN+rVV10 relaxation in VASP, 6 runs (99 to 101 atoms): 242 to 453 s each on 16 vCPUs (AMD EPYC, Intel Xeon).", "r²SCAN response to a field in VASP, 4 runs (99 to 101 atoms): 448 to 1,061 s each on 16 vCPUs (AMD EPYC, Intel Xeon).", "r²SCAN+rVV10 force constants in VASP, 4 runs (99 to 101 atoms): 392 to 610 s each on 16 vCPUs (AMD EPYC, Intel Xeon).", "r²SCAN+rVV10 elastic constants in VASP, 6 runs (99 to 101 atoms): 610 to 1,135 s each on 16 vCPUs (AMD EPYC, Intel Xeon).", "HSE06 levels in VASP, 4 runs (99 to 101 atoms): 79 to 139 s each on 16 vCPUs (AMD EPYC).", "r²SCAN optical spectrum in VASP, 4 runs (99 to 101 atoms): 276 to 463 s each on 16 vCPUs (AMD EPYC, Intel Xeon).", "r²SCAN response to a field in VASP (again, by damped steps, as the Born charges had missed their sum rule) (101 atoms): 1,503 s on 16 vCPUs (AMD EPYC)."]}